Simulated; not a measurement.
{"formula": "SrCrO4", "space_group": "I4_1/a", "property": "point defect", "of": {"defect": "Tm on Sr's site"}, "method": {"name": "HSE06 supercell at one k-point, with the atoms held where r²SCAN left them after a search in PBEsol, and corrected for its size, with the 4f electrons of Tm held in the core, as many as Tm³⁺ has", "program": "VASP 6.6.1, with our DFT code for the band gap and the permittivities, and pydefect 0.10.1 for the correction", "known_error": "This sort of defect wasn't checked systematically, but donors' levels deeper than 0.1 eV were 0.3 eV from measured ones on average, and anion vacancies' 0.5 eV; any level at which the 4f shell of Tm gains or loses an electron is missing, and so is any charge that needs one."}, "notes": ["Charges from +1 to −1 were calculated, in a supercell of 60 atoms whose images lie 10.3 Å apart. There, at one mean-value k-point, away from Γ, VASP relaxed nine defect structures with PBEsol, and then, with r²SCAN, the best at each charge that the defect held. A relaxation stops, often at its first step in the second functional, once it is predicted to gain under 4 meV more in the first or 8 meV in the second, and that gain is counted. One that runs out of steps may have up to 50 meV left. The size correction (after Kumagai and Oba) uses a static permittivity of 8.1 to 12.0 by axis.", "Only the nearest neighbours are listed, so longer bonds may be left out.", "In such a compound of Cr, HSE06's gap may be too wide as well as too narrow, and the levels' depths err with it.", "The remaining notes are on the crystal's structure and ground state.", "In a chromate or an alkali metal's vanadate, the gap in r²SCAN can be too wide, as four were by 15 to 23% in our tests."], "caution": "Some of these results are doubtful; see the notes after them.", "structure": {"origin_choice": 2, "cell": {"a": 5.189, "c": 12.325}, "sites": [["Sr", "4a", 0, 0.25, 0.125], ["Cr", "4b", 0, 0.25, 0.625], ["O", "16f", 0.1067, 0.0101, 0.6995]], "relaxed_in": "r²SCAN", "starting_structure": "a calculated one from the Open Quantum Materials Database"}, "values": {"host_band_gap_eV": 3.85, "stable_charges": [1, 0], "further_charges_may_be_stable": true, "transition_levels": [{"charges": "+1/0", "above_valence_band_eV": 2.97, "below_conduction_band_eV": 0.88}]}, "ground_state": {"method": "r²SCAN", "program": "our DFT code", "energy_above_hull_meV_per_atom": 14, "magnetic_order": "none"}, "notes_on_the_results": {"notes": ["VASP then ran HSE06 on two of the defect's structures and on the perfect cell, with the atoms held. Those are the states that were stable in r²SCAN or might become so, and the hybrid hasn't tested any other charge. The valence-band top is the perfect cell's highest level, moved by r²SCAN's step from its k-point to the true top, and the gap of 3.8 eV is HSE06's by our DFT code.", "As the Fermi level rises through the gap, the defect's charge goes from +1 to 0. (+1/0) lies 2.97 eV above the valence-band top and 0.88 eV below the conduction-band bottom. No negative state was found to be stable in the gap (but no starting structure put a second electron into the first one's distortion).", "Counting from the valence-band top, the study from r²SCAN's energies, in the same gap, has (+1/0) at 2.85 eV. That study's energy at a charge of 0 isn't plain r²SCAN's, whose self-interaction tends to spread a carrier. The trapped electron's energy is taken from its orbital, as calculated in the same structure without that carrier.", "At a charge of +1, it has 8 O at 2.35 to 2.41 Å, where Sr had 8 O at 2.61 Å. At a charge of 0, with one unpaired electron and 92% of the atoms' spin on one Cr, it has 8 O at 2.21 to 2.48 Å, where Sr had 8 O at 2.61 Å.", "At a charge of 0, HSE06 leaves a force of 0.7 eV/Å, net of any in the perfect cell, on an atom, so that state might gain up to some tenths of an eV by relaxing. With self-interaction taken out, the study in r²SCAN traps an electron 1.00 eV from the conduction-band bottom, at a charge of 0. Methods can differ by half an eV or more on such a carrier, even on one structure.", "The 4f electrons of Tm are held in the core, so any band edge, level or trapping that they would bring is left out. At a charge of −1 the extra electrons spread widely from each of the search's usual starting structures that settled in PBEsol, whose conduction band lies too low. So three distorted starting structures were relaxed again at a k-point where that band lies 0.12 eV higher. None gave a settled structure with those electrons localised in the gap. A DX centre isn't ruled out.", "The remaining notes are on the crystal's structure and ground state.", "The crystal lies 14 meV per atom above another structure of this formula, a measured one (COD 9014695) in space group P2_1/c."]}, "run_times": {"this_property": ["Our DFT code, r²SCAN single point (12 atoms, 75 k-points): 6 s on 4 vCPUs (Intel Xeon 6975P-C).", "Our DFT code, HSE06 single point with band energies (12 atoms, 75 k-points, bands at 2 k-points): 30 s on 16 vCPUs (Intel Xeon).", "Our DFT code, r²SCAN single point with band energies (12 atoms, 128 k-points, bands at 4 k-points): 11 s on 4 vCPUs (Intel Xeon).", "Our DFT code, r²SCAN DFPT Γ-point phonons, permittivity and Born charges with their ground state (12 atoms, 128 k-points, further k-points of its own for the field's response): 23 s on 16 vCPUs (AMD EPYC).", "pydefect, finite-size charge corrections, 16 runs: 2 to 3 s each on 4 vCPUs, summing to 37 s.", "Its runs, timed or not, include those on the perfect crystal, and the semilocal search for the defect's structures."]}}